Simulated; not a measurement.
{"formula": "K2PbZn2S4", "space_group": "C2/m", "property": "effective masses", "method": {"name": "r²SCAN+rVV10 without spin–orbit coupling or phonons, as the bare bands' conductivity masses, averaged over each edge's carriers at 300 K", "program": "The DFT code and BoltzTraP2 26.3.1", "known_error": "Without spin–orbit coupling, masses in compounds of Tl, Pb, Bi, Po or At can be far off, and in our tests on two lead chalcogenides were about four times the measured ones or more."}, "notes": ["A carrier's mass is the harmonic mean over directions.", "The distance to the next band is the least at one k-point, among the states within 0.1 eV of the edge.", "Spin–orbit coupling on its heavy atoms can change the masses markedly.", "Coordinates of k are in the reciprocal axes of the conventional cell.", "The remaining notes are on the crystal's structure and ground state.", "Without spin–orbit coupling, the gap in r²SCAN+rVV10 of a compound of Pb, Bi or Po can be far wider than the real one, as it is in PbTe and Bi₂Te₃.", "With spin–orbit coupling a gap in r²SCAN+rVV10 is usually too narrow, so it needn't be nearer the real one than the gap without."], "structure": {"cell": {"a": 15.568, "b": 3.975, "c": 7.662, "beta": 111.69}, "sites": [["K", "4i", 0.124, 0, 0.537], ["Pb", "2a", 0, 0, 0], ["Zn", "4i", 0.3268, 0, 0.0237], ["S", "4i", 0.2115, 0, 0.1704], ["S", "4i", 0.4702, 0, 0.2504]], "relaxed_in": "r²SCAN+rVV10", "starting_structure": "a calculated one from the Alexandria database"}, "values": {"electron_mass_mₑ": 0.53, "electron_masses_by_direction_mₑ": {"at 6° from a": 0.22, "along b": 1.4, "at 6° from the normal to the ab plane": 2.4}, "electron_density_of_states_mass_mₑ": 0.85, "effective_density_of_conduction_states_at_300_K_per_cm3": 2e+19, "conduction_bottom_at": "zone-boundary point k = (0, 0, 0.5)", "distance_to_the_next_conduction_band_eV": 0.58, "hole_mass_mₑ": 1.1, "hole_masses_by_direction_mₑ": {"along b": 0.61, "at 10° from c": 0.95, "at 10° from the normal to the bc plane": 6.6}, "hole_density_of_states_mass_mₑ": 2.6, "effective_density_of_valence_states_at_300_K_per_cm3": 1.1e+20, "valence_top_at": "near k = (1, 0.16, −0.5)", "distance_to_the_next_valence_band_eV": 0.96}, "ground_state": {"method": "r²SCAN+rVV10", "program": "dft", "energy_above_hull_meV_per_atom": 30, "magnetic_order": "none"}, "run_times": {"this_property": ["r²SCAN+rVV10 single point with band energies, 5 runs (9 atoms, 48 k-points): from 6 s (bands at 86 k-points) to 11 s (bands at 258 k-points) on 16 vCPUs (Intel Xeon), summing to 43 s.", "r²SCAN+rVV10 single point with band energies (9 atoms, 48 k-points, bands at 1 k-point): 8 s on 4 vCPUs (Intel Xeon).", "BoltzTraP2, band interpolation and Boltzmann transport (9 atoms, 3 bands, 603 irreducible k-points): 7 s on 4 vCPUs (AMD EPYC).", "Together these used 12 vCPU-minutes."]}}